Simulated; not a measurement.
{"formula": "La2Ni3Si", "space_group": "Fmmm", "property": "relaxed structure and formation energy", "method": {"name": "r²SCAN", "program": "dft", "known_error": "On alloys and other crystals with few anions or none in our tests, it missed measured formation enthalpies by 0.05 eV per atom and volumes by 1.5% on average. Its competing phases and elements may have used any of our builds. Put on one zero, their energies agreed within 0.13 meV per atom in nine of ten, but about one magnetic run in fifty ended in another state."}, "notes": ["A learned potential took the relaxation's first steps, and DFT finished it. No distortion of lower symmetry was looked for, except any that an order of spins or orbitals brings, so the crystal may be unstable against one.", "The hull is built from a list of measured and predicted phases of these elements, in the same method. Most of those were relaxed by a learned potential and then loosely by DFT, which in a few left the potential's cell as it was.", "In our tests the cohesive energies of 22 transition metals missed by 0.4 eV per atom on average, and a compound carries its elements' errors in proportion.", "The states at the Fermi level are averaged over about 0.1 eV.", "A label such as La1 counts that element's sites, in the structure's order.", "The formation energy is relative to double hcp La, ferromagnetic fcc Ni and diamond Si.", "Our list of phases has no other structure of this formula, so none was compared."], "values": {"formation_energy_eV_per_atom": -0.459, "energy_above_hull_meV_per_atom": 75, "cohesive_energy_eV_per_atom": 4.87, "band_gap_eV": 0.0, "states_at_fermi_level_per_eV_per_atom": 0.62, "unenhanced_sommerfeld_coefficient_mJ_per_K2_per_mol_of_atoms": 1.47, "density_g_per_cm3": 6.74, "volume_Å3_per_atom": 19.79, "magnetic_order": "none", "dimensions_of_bonding": 3, "is_polar": false, "nearest_neighbours_Å": {"Ni–Si": 2.3, "La–Ni": 3.11}, "neighbours": {"La1": "8 Ni (4 at 3.11 and 4 at 3.12 Å) and 4 Si at 3.14 Å", "La2": "10 Ni (2 at 3.12, 4 at 3.13 and 4 at 3.15 Å), 2 Si at 3.16 Å and 7 La (1 at 4.03, 4 at 4.06 and 2 at 4.08 Å)", "Ni1": "1 Si at 2.31 Å, 2 Ni at 2.40 Å and 6 La at 3.12 Å", "Ni2": "1 Si at 2.30 Å, 2 Ni at 2.38 and 2.40 Å and 6 La (2 at 3.11, 2 at 3.13 and 2 at 3.15 Å)", "Si": "3 Ni (2 at 2.30 and 1 at 2.31 Å) and 6 La (4 at 3.14 and 2 at 3.16 Å)"}, "lowest_mixture_of_other_formulas": [{"formula": "La3Ni3Si2", "space_group": "Pnma", "share_of_atoms": 0.522, "formation_energy_eV_per_atom": -0.661, "structure_is_from": "Alexandria"}, {"formula": "La7Ni16", "space_group": "I-42m", "share_of_atoms": 0.333, "formation_energy_eV_per_atom": -0.278, "structure_is_from": "the Materials Project"}, {"formula": "LaNi2Si", "space_group": "R-3m", "share_of_atoms": 0.145, "formation_energy_eV_per_atom": -0.661}], "energy_above_that_mixture_meV_per_atom": 75}, "structure": {"cell": {"a": 8.148, "b": 8.296, "c": 14.055}, "sites": [["La", "8f", 0.25, 0.25, 0.25], ["La", "8h", 0, 0.2428, 0], ["Ni", "8i", 0, 0, 0.1698], ["Ni", "16n", 0.2445, 0, 0.4152], ["Si", "8i", 0, 0, 0.334]], "relaxed_in": "r²SCAN", "before_relaxation": {"source": "a calculated one from the Alexandria database", "space_group": "Fmmm", "cell": {"a": 8.214, "b": 8.226, "c": 14.169}, "sites": [["La", "8f", 0.25, 0.25, 0.25], ["La", "8h", 0, 0.2432, 0], ["Ni", "8i", 0, 0, 0.1702], ["Ni", "16n", 0.2435, 0, 0.415], ["Si", "8i", 0, 0, 0.3339]]}}, "notes_on_the_results": {"notes": ["The relaxed crystal is itself among the listed phases, one from Alexandria.", "No lower state came from starting with parallel or opposed spins."]}, "run_times": {"relaxation_and_ground_state": ["The learned potential PET-OMat, first guess at the structure, which DFT may not use (12 atoms): 8 s on 4 vCPUs (AMD EPYC).", "r²SCAN single point, 9 runs (12 atoms): from 15 s (144 k-points, light settings) to 41 s (144 k-points, spin-polarised, light settings) on 4 vCPUs, summing to 4.5 min.", "r²SCAN single point, 2 runs (spin-polarised, light settings): 15 s (24 atoms, 72 k-points) and 17 s (12 atoms, 144 k-points) on 16 vCPUs (AMD EPYC).", "r²SCAN relaxation (12 atoms, 192 k-points, 5 steps): 14 s on 16 vCPUs (AMD EPYC).", "r²SCAN single point with band energies (12 atoms, 180 k-points, bands at 160 k-points): 19 s on 16 vCPUs (AMD EPYC).", "Together these used 36 vCPU-minutes."]}}